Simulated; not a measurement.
{"property": "adsorption energy beyond DFT", "adsorbate": "SiMe3(OMe)", "adsorbate_name": "methoxytrimethylsilane", "adsorbate_formula": "C4H12OSi", "surface": "a free monolayer of MoS₂", "series": ["Adsorption of trimethylsilyl compounds, Me3SiX, on a free monolayer of MoS₂, changing the group X"], "definition": "The energy of the slab with one adsorbate, less those of the relaxed clean slab and the free adsorbate, so that a negative one means binding. It has no zero-point, thermal or spin–orbit term.", "slab": "The sheet has the bulk crystal's lattice, and one atom is held so that it can't drift. Its cell has 32 S and 16 Mo, and one adsorbate on one side, which is 0.72 per nm².", "structures": "A value beyond DFT is from single points on r²SCAN+rVV10's lattice and structures, and not at its own minimum. The structure with the adsorbate is the lowest found in which it stays whole, from poses that learned potentials proposed. No atom of it is within bonding distance of the surface, and it has no ordinary hydrogen bond.", "methods": {"RPA": "Exact exchange and the RPA's correlation on PBEsol's orbitals, with PAW, cutoffs of 570 eV for the orbitals and 200 eV for the response, and the DFT code's own corrections for that cutoff and for the mesh. It takes the whole slab, without spin, in a cell 20 Å high, with the k-point (0.5, 0.5), and the free adsorbate in a box. rSE adds renormalised single excitations.", "the functionals": "Plane-wave PAW DFT, with a dipole correction and Gaussian smearing of 0.01 eV, extrapolated to none. r²SCAN+rVV10 relaxed the slabs at a cutoff of 570 eV with a shifted 2×2 mesh. rev-vdW-DF2, RPBE-D3, HSE06-D3 and ωB97M-V are self-consistent single points on those structures, at 510 eV (570 for ωB97M-V). D3 is the dftd3 library's, with zero damping for RPBE and Becke–Johnson damping for HSE06. The free adsorbate is in a box, at Γ, relaxed from a conformer that the learned potential OrbMol chose. The DFT code's cutoffs are the middle of a smooth edge, and its single points have its search for lower electronic states. The slab's runs have no spin, and that with the adsorbate was tested for a magnetic state."}, "known_errors": {"beyond DFT": "This sort of face and adsorbate is unchecked against measurements. In 76 adsorptions on covalent faces, mostly weak ones (with a median of 0.4 eV), correcting a cluster to CCSD(T) moved RPA+rSE by 0.03 eV (6%) on average, and the RPA alone lay 0.09 eV (17%) from the result. In tests of convergence alone, a finer mesh or a higher response cutoff moved the RPA by 0.01 eV (1%) on average.", "the functionals": "Against 9 measured energies of hydrocarbons, N₂ and CO on graphite or graphene, r²SCAN+rVV10 passed our check. It missed them by 0.01 eV on average (3% of their mean), and changes between like cases by 0.02 eV (7%). The other methods' errors in the energies were 6% in rev-vdW-DF2 and 6% in RPBE-D3. None of those adsorbates had Si, so this case counts as unchecked. In 76 adsorptions of molecules on silicon and, less often, its oxide and nitride, mostly weak ones, the mean differences from our values corrected to CCSD(T) were 8% (0.05 eV) for r²SCAN+rVV10, 10% for rev-vdW-DF2, 12% for ωB97M-V, 15% for RPBE-D3 and 17% for HSE06-D3. In 70 random cases, two searches that were at least as thorough as this one differed by over 0.05 eV in five (by up to 1.2 eV, or about 50%), and in a sixth only one of them found a minimum with the molecule whole. So a lower structure is missed in a few per cent or more. In 25 cases, 1.3 to 2 times the area moved the energy by 0.02 eV on average (1%), and 0.19 at most. In 27 cases on nine crystalline faces, a slab half as thick again moved it by 0.01 eV on average (1%) and 0.08 at most, but on rutile TiO₂(110) the thickness moved it by up to 0.3 eV (12%)."}, "adsorption_energy_eV": {"RPA+rSE": -0.43, "RPA": -0.34, "r²SCAN+rVV10": -0.43, "rev-vdW-DF2": -0.43, "RPBE-D3": -0.5, "HSE06-D3": -0.63, "ωB97M-V": -0.53}, "agreement": "All the methods agree on the sign.", "parts_of_RPA+rSE_eV": {"without_correlation": 0.49, "RPA_correlation": -0.83, "single_excitations": -0.09}, "structure": {"about": "In Å, from the slab's nearest atom, with z along the outward normal.", "cell_ang": [[12.693, 0.0, 0.0], [-6.346, 10.992, 0.0], [0.0, 0.0, 24.0]], "adsorbate": ["Si -2.80 1.74 3.91", "C -4.26 0.70 3.41", "H -5.09 0.85 4.10", "H -4.00 -0.37 3.41", "H -4.61 0.95 2.41", "C -2.42 1.51 5.73", "H -1.58 2.12 6.05", "H -3.29 1.79 6.34", "H -2.19 0.46 5.95", "C -3.11 3.55 3.56", "H -3.98 3.91 4.12", "H -3.31 3.71 2.50", "H -2.26 4.17 3.84", "C -0.23 1.78 3.15", "O -1.52 1.20 3.01", "H -0.21 2.80 2.75", "H 0.48 1.18 2.59", "H 0.08 1.81 4.20"], "nearest_atoms_of_the_slab": ["S 0.00 0.00 0.00", "S -3.16 0.00 0.00", "S -4.76 2.75 0.00", "S -3.17 5.50 0.00", "S -1.58 2.75 0.00", "S -6.34 0.00 0.00", "S 1.59 2.75 0.00", "S 0.00 5.50 0.00", "S 3.17 0.00 0.00", "Mo -4.75 0.92 -1.55"]}, "run_times": ["the RPA on PBEsol's orbitals, in the DFT code, 2 runs (48 to 66 atoms): 52 to 59 s each on one H100.", "the RPA on PBEsol's orbitals, for the free adsorbate, in the DFT code (18 atoms): 50 s on one H100."]}